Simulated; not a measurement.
{"formula": "TlPHS3", "space_group": "C2/m", "property": "Bader charges", "method": {"name": "r²SCAN, with Bader's analysis of the density", "program": "our DFT code", "known_error": "In our tests on over 100 crystals, our DFT code's and VASP's mean charges of an element differed by 0.01 e in the median, and by about 0.3 e at most, in perchlorates, where our DFT code's match a calculation with all the electrons."}, "notes": ["Sites are numbered by element in the order of the structure's list, and are given only where an element's atoms differ by 0.05 e or more.", "A Bader charge is not an oxidation state: in a salt it's usually smaller, and in an alloy it also counts how the atoms share the space.", "Our own script averages the atoms' charges, and gives any maximum of the density on a bond between two like atoms of a non-metal or metalloid to those atoms.", "The values leave out spin–orbit coupling.", "The remaining notes are on the crystal's structure and ground state.", "The gap in r²SCAN is typically 20 to 30% too narrow, by our tests."], "structure": {"cell": {"a": 12.066, "b": 7.003, "c": 6.613, "beta": 105.9}, "sites": [["Tl", "4i", 0.2075, 0, 0.7043], ["P", "4i", 0.4722, 0, 0.3224], ["H", "4g", 0, 0.2699, 0], ["S", "4i", 0.3016, 0, 0.2188], ["S", "8j", 0.0512, 0.2578, 0.2563]], "relaxed_in": "r²SCAN", "starting_structure": "a calculated one from the Alexandria database"}, "values": {"mean_charges_e": {"Tl": 0.71, "P": 1.39, "H": 0.25, "S": -0.78}, "charges_of_unlike_sites_e": {"S1": -0.92, "S2": -0.71}, "mean_basin_volumes_Å3": {"Tl": 31.6, "P": 10.8, "H": 3.8, "S": 29.3}}, "ground_state": {"method": "r²SCAN", "program": "our DFT code", "energy_above_hull_meV_per_atom": 9, "magnetic_order": "none"}, "run_times": {"this_property": ["Our DFT code, r²SCAN single point with Bader charges (12 atoms, 144 k-points): 29 s on 4 vCPUs (Intel Xeon)."]}}